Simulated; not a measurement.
{"formula": "RhSb3", "space_group": "Im-3", "property": "Seebeck coefficient against doping and temperature", "of": {"carriers": "electrons"}, "method": {"name": "Boltzmann equation at a constant relaxation time, on r²SCAN's bands with spin–orbit coupling", "program": "The DFT code and BoltzTraP2 26.3.1", "known_error": "In our tests on six undoped semimetals at 300 K, it had the wrong sign in four, and missed the measured coefficients by 9 to 177 μV/K. In later tests with the DFT code on ScAs and WSi₂, whose bands overlap by over 1 eV, it had the right signs, and missed their small coefficients by up to 7 μV/K. In our tests on 18 doped crystals with gaps under 1 eV in r²SCAN, it missed 76 measured coefficients by 24 μV/K in the median, and nine in ten by under 100."}, "notes": ["BoltzTraP2 interpolated the bands from 121 k-points that symmetry leaves distinct, and misses further points near the edges by about 2 meV.", "In an intermetallic compound of a transition metal, HSE06 can make the gap far too wide.", "The undoped values hang on the gap, and the coefficient above all on the assumption that electrons and holes have the same relaxation time.", "Each mass is that of one parabolic band with as many electrons and the same conductivity or Seebeck coefficient. Those are of the electrons alone, and count the undoped crystal's own among them.", "While one sign of carrier conducts, the coefficient depends on how the relaxation time changes with energy, and not on its length. The second set of values has scattering in proportion to the density of states, which in doped crystals missed measurements by more, nearly always falling short, and sometimes had the wrong sign.", "Doping only moves the Fermi level in the static crystal's bands, which is crude at 10²¹ per cm³. Phonon drag and polarons are left out, and whether the crystal can be so doped or so heated isn't calculated."], "caution": "Some of these results are doubtful; see the notes after them.", "structure": {"cell": {"a": 9.311}, "sites": [["Rh", "8c", 0.25, 0.25, 0.25], ["Sb", "24g", 0, 0.1543, 0.3397]], "relaxed_in": "r²SCAN", "starting_structure": "a measured one from the Crystallography Open Database"}, "values": {"net_doping_per_cm3": [1e+18, 1e+19, 1e+20, 1e+21], "seebeck_coefficient_microvolt_per_K": {"300 K": [-48, -237, -174, -57], "600 K": [25, -62, -241, -113], "900 K": [32, 4, -194, -153]}, "seebeck_coefficient_with_scattering_by_density_of_states_microvolt_per_K": {"300 K": [81, 59, 23, -12], "600 K": [41, 56, 87, 35], "900 K": [31, 37, 73, 74]}, "conductivity_over_relaxation_time_1e18_per_ohm_m_s": {"300 K": [0.42, 0.94, 5.6, 30], "600 K": [1.6, 1.5, 4.0, 27], "900 K": [3.4, 3.3, 4.2, 24]}, "undoped_seebeck_coefficient_microvolt_per_K": {"300 K": 24, "600 K": 34, "900 K": 35}, "undoped_seebeck_coefficient_with_scattering_by_density_of_states_microvolt_per_K": {"300 K": 69, "600 K": 39, "900 K": 31}, "undoped_conductivity_over_relaxation_time_1e18_per_ohm_m_s": {"300 K": 0.45, "600 K": 1.7, "900 K": 3.4}, "undoped_carriers_of_each_sign_per_cm3": {"300 K": 9.9e+17, "600 K": 6.7e+18, "900 K": 2e+19}, "fermi_level_above_the_conduction_band_bottom_eV": {"300 K": [-0.03, 0.02, 0.09, 0.19], "600 K": [-0.12, -0.08, 0.02, 0.18], "900 K": [-0.19, -0.17, -0.06, 0.15]}, "conductivity_mass_in_electron_masses": {"300 K": [0.29, 0.33, 0.51, 0.95], "600 K": [0.68, 0.68, 0.75, 1.0], "900 K": [0.92, 0.93, 0.95, 1.2]}, "seebeck_mass_in_electron_masses": {"300 K": [0.69, 0.84, 1.7, 1.9], "600 K": [1.7, 1.7, 1.9, 2.1], "900 K": [2.0, 2.0, 2.0, 2.1]}, "highest_power_factor_over_relaxation_time_1e10_W_per_m_K2_s": {"300 K": 21, "600 K": 38, "900 K": 57}, "doping_at_that_power_factor_per_cm3": {"300 K": 3e+20, "600 K": 5e+20, "900 K": 1e+21}, "seebeck_coefficient_at_that_power_factor_microvolt_per_K": {"300 K": -133, "600 K": -157, "900 K": -153}, "gap_of_these_bands_eV": 0.0}, "ground_state": {"method": "r²SCAN", "program": "dft", "energy_above_hull_meV_per_atom": 0, "magnetic_order": "none"}, "notes_on_the_results": {"notes": ["The undoped crystal's own electrons and holes change the coefficient by 10 μV/K or more up to 10¹⁹ per cm³ at 300 K, up to 10²⁰ at 600 K and up to 10²⁰ at 900 K, and the second set's often at heavier doping and lower temperature too. Those values, of which some even have their sign reversed, hang on the gap, and on giving electrons and holes the same relaxation time. HSE06 gives these bands a gap of 0.09 eV.", "The bands have next to no gap or overlap, against a gap or overlap of under 0.05 eV without spin–orbit coupling. A narrow gap or an overlap can change much with the method, and these results with it.", "Within 0.3 eV of their bottom, the conduction bands have minima at Γ (one valley), at Γ (one valley, 0.04 eV higher), at Γ (one valley, 0.12 eV higher) and at a point near k = (0.28, 0, 0.15) (12 valleys, 0.12 eV higher). Here k is in the reciprocal axes of the conventional cell. Valleys with a barrier of under 15 meV between them count as one.", "If the real crystal has a gap, even HSE06 may leave it too narrow or closed, since the structure was relaxed without one, which can move the bonds that set it.", "The highest power factor is sought among the dopings of 10¹⁷ to 10²¹ per cm³ that give the coefficient the carriers' own sign, and leave the Fermi level within 0.5 eV of the gap. At 900 K it is still rising at one of those limits.", "The remaining notes are on the crystal's structure and ground state.", "The ground state's bands, in r²SCAN, touch or overlap only slightly, and that functional can close a real gap."]}, "run_times": {"this_property": ["r²SCAN+SOC single point with band energies, 4 runs (16 atoms, 5×5×5 k-mesh): from 21 s (bands at 11 k-points) to 62 s (bands at 66 k-points) on 16 vCPUs (AMD EPYC), summing to 2.6 min.", "BoltzTraP2, band interpolation and Boltzmann transport (16 atoms, 10 bands, 121 irreducible k-points): 4 s on 4 vCPUs (AMD EPYC).", "BoltzTraP2, band interpolation and search for valleys (16 atoms, 10 bands, 121 irreducible k-points): 4 s on 4 vCPUs (AMD EPYC).", "Together these used 42 vCPU-minutes."]}}